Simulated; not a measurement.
{"formula": "La2ZnRhO6", "space_group": "R-3", "property": "electric field gradients and quadrupole couplings", "method": {"name": "r²SCAN", "program": "dft", "known_error": "In our tests on 74 crystals, none a known magnet or with a U, 83 quadrupole couplings lay typically 10% from the measured ones, but small ones can be far off, and in four salts with nearly degenerate d orbitals Fe's Mössbauer splittings were mostly 1.6 to 3 times too large."}, "notes": ["The gradients are for atoms at rest. Vzz is the tensor's principal value of largest size. A coupling is the size of eQVzz/h, for the isotope's tabulated quadrupole moment Q (Stone, IAEA, INDC(NDS)-0833, 2021).", "The remaining notes are on the crystal's structure and ground state.", "Without a U, r²SCAN can turn an insulating oxide or halide with moments into a metal.", "r²SCAN can give a metal moments that are too large, or that the real one lacks, and can choose the wrong order."], "caution": "Some of these results are doubtful; see the notes after them.", "values": {"sites": {"La": {"Vzz_1e21_V_per_m2": 10.9, "asymmetry": 0.28, "Vzz_axis": "at 87° to its shortest bond (to O)", "isotope": "139La", "quadrupole_coupling_size_MHz": 54.5, "highest_NQR_line_MHz": 11.6}, "Zn": {"Vzz_1e21_V_per_m2": 1.46, "asymmetry": 0.33, "isotope": "67Zn", "quadrupole_coupling_size_MHz": 4.31, "highest_NQR_line_MHz": 1.27}, "Rh": {"Vzz_1e21_V_per_m2": -15.6, "asymmetry": 0.46}, "O": {"Vzz_1e21_V_per_m2": 9.06, "asymmetry": 0.19, "isotope": "17O", "quadrupole_coupling_size_MHz": 5.61, "highest_NQR_line_MHz": 1.67}}}, "structure": {"cell": {"a": 5.674, "c": 13.287}, "sites": [["La", "6c", 0, 0, 0.2509], ["Zn", "3a", 0, 0, 0], ["Rh", "3b", 0, 0, 0.5], ["O", "18f", 0.007, 0.4244, 0.2494]], "relaxed_in": "r²SCAN", "starting_structure": "a calculated one from the Alexandria database"}, "ground_state": {"method": "r²SCAN", "program": "dft", "energy_above_hull_meV_per_atom": 12, "magnetic_order": "ferromagnetic", "kind_of_order_is_decided_in_this_method": false}, "notes_on_the_results": {"notes": ["At Zn, Rh and O, a coarser mesh of k-points may change the gradient by up to a quarter, or by 0.04 × 10²¹ V/m² where it is small.", "The gradients are those of the magnetic state, whose order, uneven filling of the orbitals or slight distortion can give a site a gradient or an asymmetry that the structure's symmetry forbids. Where it makes a site's atoms differ, the largest is given. Vzz runs from +8.01 to +9.06 at O. An NQR line leaves out the hyperfine field of that order, which would split it.", "The remaining notes are on the crystal's structure and ground state.", "The crystal lies 12 meV per atom above another structure of this formula, a measured one (COD 1521887) in space group P2_1/c.", "The magnetic order is undecided, since the lowest states are too close to rank with confidence.", "A distortion to a lower symmetry strains the crystal by up to 0.9% and shifts atoms by up to 0.05 Å, which is averaged out in the structure that is given.", "The ground state leaves out spin–orbit coupling, which is strong on Rh, and can change or remove the moments, and with them the order and any gap."]}, "run_times": {"this_property": ["r²SCAN single point with electric field gradients, 2 runs (10 atoms, spin-polarised): 3.8 min (1,452 k-points) and 6.8 min (15×15×15 k-mesh) on 16 vCPUs (Intel Xeon)."]}}